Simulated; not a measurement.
{"series": "On surfaces of HfF₄, a metal atom takes 1 H in exchange for the surface's halide", "what_changes": "the face or the site", "about": "These values are gathered from the members' own records, and the series may have further members that aren't given here. A pair of members is compared in the methods that have both. The methods disagree on it if two put it in opposite orders, each by more than any stated margin, and it's otherwise too close to tell if one is within that margin. Signs are counted likewise. A percentage is null where the mean size is within the margin. Agreement between methods doesn't show that they're right.", "quantities": [{"quantity": "the energy to take up the last ligand from its acid, in eV", "methods_and_checks": ["A model of a step in thermal atomic layer etching. Materials and reagents are varied systematically, so this pair needn't be a known or workable etch. Each value is the energy of its equation's right side less the left, so a large positive one is a very unfavourable step. What isn't in square brackets is a gas. Each gas is the one written molecule, though some would condense or form dimers, as those of Al and Ga do strongly. Plane-wave PAW DFT, with no zero-point terms. Learned potentials proposed the structures, r²SCAN+rVV10 converged them, and any other method is a single point on those. RPBE has no dispersion term, so can put a state that dispersion binds, as it does a large adsorbed molecule, far too high. This sort missed our check against the temperatures at which chlorosilanes and TiCl₄ begin to etch fluoride powders, which tests only an order. Over 17 cases, the energy of an atom's whole removal from one flat face in r²SCAN+rVV10 put 28 of 38 like pairs (74%) in the measured order, where the mark was 75% and chance gives 50%. Those cases rest on seven slabs, and no other ligand or sort of surface was tested. With two or more ligands on the atom, one search alone can miss a far lower form. "], "members": [{"member": "HfF₄(-111)", "note": "[surface] + H₂ → [Hf with 1 H] + HF. With 1 H, 1 H lies under the surface, and no way there was calculated. So that state's energy isn't that of binding on top. This slab ends otherwise than ZrF₄'s of the same face, with two terminal F on the site for one, so their difference isn't the element's.", "r²SCAN+rVV10": 2.12, "HSE06-D3(BJ)": 1.84, "rev-vdW-DF2": 1.94, "ωB97M-V": 2.03}, {"member": "HfF₄(100)", "note": "[surface] + H₂ → [Hf with 1 H] + HF.", "r²SCAN+rVV10": 2.28, "HSE06-D3(BJ)": 2.04, "rev-vdW-DF2": 2.19, "RPBE": 2.02, "ωB97M-V": 2.13}, {"member": "HfF₄(100) with one added HfF₄ unit", "note": "[surface] + H₂ → [Hf with 1 H] + HF. It starts from a rebuilt surface, 0.09 eV below the prepared one in r²SCAN+rVV10, in which the Hf atom has 6 F as neighbours. HSE06-D3(BJ), rev-vdW-DF2 and above all RPBE put the prepared surface below the rebuilt one, which shifts their values wherever only one side is rebuilt. With 1 H, 1 H lies under the surface, and no way there was calculated. So that state's energy isn't that of binding on top.", "r²SCAN+rVV10": 2.1, "HSE06-D3(BJ)": 1.79, "rev-vdW-DF2": 1.94, "ωB97M-V": 2.06}, {"member": "amorphous HfF₄", "note": "[surface] + H₂ → [Hf with 1 H] + HF. With 1 H, 1 H lies under the surface, and no way there was calculated. So that state's energy isn't that of binding on top. Its own record lists a doubt.", "r²SCAN+rVV10": 1.99, "HSE06-D3(BJ)": 1.69, "rev-vdW-DF2": 1.81, "RPBE": 1.53, "ωB97M-V": 1.9}]}, {"quantity": "the energy for the atom to leave with its ligands, in eV", "methods_and_checks": ["A model of a step in thermal atomic layer etching. Materials and reagents are varied systematically, so this pair needn't be a known or workable etch. Each value is the energy of its equation's right side less the left, so a large positive one is a very unfavourable step. What isn't in square brackets is a gas. Each gas is the one written molecule, though some would condense or form dimers, as those of Al and Ga do strongly. Plane-wave PAW DFT, with no zero-point terms. Learned potentials proposed the structures, r²SCAN+rVV10 converged them, and any other method is a single point on those. RPBE has no dispersion term, so can put a state that dispersion binds, as it does a large adsorbed molecule, far too high. This sort missed our check against the temperatures at which chlorosilanes and TiCl₄ begin to etch fluoride powders, which tests only an order. Over 17 cases, the energy of an atom's whole removal from one flat face in r²SCAN+rVV10 put 28 of 38 like pairs (74%) in the measured order, where the mark was 75% and chance gives 50%. Those cases rest on seven slabs, and no other ligand or sort of surface was tested. With two or more ligands on the atom, one search alone can miss a far lower form. "], "members": [{"member": "HfF₄(-111)", "note": "[Hf with 1 H] → [vacancy] + HfHF₃. With 1 H, 1 H lies under the surface, and no way there was calculated. So that state's energy isn't that of binding on top. This slab ends otherwise than ZrF₄'s of the same face, with two terminal F on the site for one, so their difference isn't the element's.", "r²SCAN+rVV10": 3.0, "HSE06-D3(BJ)": 2.91, "rev-vdW-DF2": 2.49, "RPBE": 1.46, "ωB97M-V": 2.92}, {"member": "HfF₄(100)", "note": "[Hf with 1 H] → [vacancy] + HfHF₃.", "r²SCAN+rVV10": 3.52, "HSE06-D3(BJ)": 3.14, "rev-vdW-DF2": 2.59, "ωB97M-V": 3.55}, {"member": "HfF₄(100) with one added HfF₄ unit", "note": "[Hf with 1 H] → [vacancy] + HfHF₃. It starts from a rebuilt surface, 0.09 eV below the prepared one in r²SCAN+rVV10, in which the Hf atom has 6 F as neighbours. HSE06-D3(BJ), rev-vdW-DF2 and above all RPBE put the prepared surface below the rebuilt one, which shifts their values wherever only one side is rebuilt. With 1 H, 1 H lies under the surface, and no way there was calculated. So that state's energy isn't that of binding on top.", "r²SCAN+rVV10": 2.27, "HSE06-D3(BJ)": 1.77, "rev-vdW-DF2": 1.41, "RPBE": -0.48, "ωB97M-V": 2.21}, {"member": "amorphous HfF₄", "note": "[Hf with 1 H] → [vacancy] + HfHF₃. With 1 H, 1 H lies under the surface, and no way there was calculated. So that state's energy isn't that of binding on top. Its own record lists a doubt.", "r²SCAN+rVV10": 3.17, "HSE06-D3(BJ)": 2.99, "rev-vdW-DF2": 2.5, "RPBE": 1.16, "ωB97M-V": 3.15}]}, {"quantity": "the energy of the whole removal from this site, in eV", "methods_and_checks": ["A model of a step in thermal atomic layer etching. Materials and reagents are varied systematically, so this pair needn't be a known or workable etch. Each value is the energy of its equation's right side less the left, so a large positive one is a very unfavourable step. What isn't in square brackets is a gas. Each gas is the one written molecule, though some would condense or form dimers, as those of Al and Ga do strongly. Plane-wave PAW DFT, with no zero-point terms. Learned potentials proposed the structures, r²SCAN+rVV10 converged them, and any other method is a single point on those. RPBE has no dispersion term, so can put a state that dispersion binds, as it does a large adsorbed molecule, far too high. This sort missed our check against the temperatures at which chlorosilanes and TiCl₄ begin to etch fluoride powders, which tests only an order. Over 17 cases, the energy of an atom's whole removal from one flat face in r²SCAN+rVV10 put 28 of 38 like pairs (74%) in the measured order, where the mark was 75% and chance gives 50%. Those cases rest on seven slabs, and no other ligand or sort of surface was tested. With two or more ligands on the atom, one search alone can miss a far lower form. "], "members": [{"member": "HfF₄(-111)", "note": "[surface] + H₂ → [vacancy] + HfHF₃ + HF. This slab ends otherwise than ZrF₄'s of the same face, with two terminal F on the site for one, so their difference isn't the element's.", "r²SCAN+rVV10": 5.12, "HSE06-D3(BJ)": 4.75, "rev-vdW-DF2": 4.43, "RPBE": 3.15, "ωB97M-V": 4.95}, {"member": "HfF₄(100)", "note": "[surface] + H₂ → [vacancy] + HfHF₃ + HF.", "r²SCAN+rVV10": 5.8, "HSE06-D3(BJ)": 5.18, "rev-vdW-DF2": 4.77, "RPBE": 2.79, "ωB97M-V": 5.69}, {"member": "HfF₄(100) with one added HfF₄ unit", "note": "[surface] + H₂ → [vacancy] + HfHF₃ + HF. It starts from a rebuilt surface, 0.09 eV below the prepared one in r²SCAN+rVV10, in which the Hf atom has 6 F as neighbours. HSE06-D3(BJ), rev-vdW-DF2 and above all RPBE put the prepared surface below the rebuilt one, which shifts their values wherever only one side is rebuilt.", "r²SCAN+rVV10": 4.37, "HSE06-D3(BJ)": 3.56, "rev-vdW-DF2": 3.35, "ωB97M-V": 4.27}, {"member": "amorphous HfF₄", "note": "[surface] + H₂ → [vacancy] + HfHF₃ + HF. Its own record lists a doubt.", "r²SCAN+rVV10": 5.15, "HSE06-D3(BJ)": 4.68, "rev-vdW-DF2": 4.31, "RPBE": 2.7, "ωB97M-V": 5.05}]}, {"quantity": "the energy to take up the last ligand from another reagent, in eV", "methods_and_checks": ["A model of a step in thermal atomic layer etching. Materials and reagents are varied systematically, so this pair needn't be a known or workable etch. Each value is the energy of its equation's right side less the left, so a large positive one is a very unfavourable step. What isn't in square brackets is a gas. Each gas is the one written molecule, though some would condense or form dimers, as those of Al and Ga do strongly. Plane-wave PAW DFT, with no zero-point terms. Learned potentials proposed the structures, r²SCAN+rVV10 converged them, and any other method is a single point on those. RPBE has no dispersion term, so can put a state that dispersion binds, as it does a large adsorbed molecule, far too high. This sort missed our check against the temperatures at which chlorosilanes and TiCl₄ begin to etch fluoride powders, which tests only an order. Over 17 cases, the energy of an atom's whole removal from one flat face in r²SCAN+rVV10 put 28 of 38 like pairs (74%) in the measured order, where the mark was 75% and chance gives 50%. Those cases rest on seven slabs, and no other ligand or sort of surface was tested. With two or more ligands on the atom, one search alone can miss a far lower form. "], "members": [{"member": "HfF₄(-111)", "note": "[surface] + SiH₄ → [Hf with 1 H] + SiH₃F. With 1 H, 1 H lies under the surface, and no way there was calculated. So that state's energy isn't that of binding on top. This slab ends otherwise than ZrF₄'s of the same face, with two terminal F on the site for one, so their difference isn't the element's.", "r²SCAN+rVV10": 0.96, "ωB97M-V": 0.93}, {"member": "HfF₄(100)", "note": "[surface] + SiH₄ → [Hf with 1 H] + SiH₃F.", "r²SCAN+rVV10": 1.13, "HSE06-D3(BJ)": 1.04, "rev-vdW-DF2": 1.08, "RPBE": 1.05, "ωB97M-V": 1.03}, {"member": "HfF₄(100) with one added HfF₄ unit", "note": "[surface] + SiH₄ → [Hf with 1 H] + SiH₃F. It starts from a rebuilt surface, 0.09 eV below the prepared one in r²SCAN+rVV10, in which the Hf atom has 6 F as neighbours. HSE06-D3(BJ), rev-vdW-DF2 and above all RPBE put the prepared surface below the rebuilt one, which shifts their values wherever only one side is rebuilt. With 1 H, 1 H lies under the surface, and no way there was calculated. So that state's energy isn't that of binding on top.", "r²SCAN+rVV10": 0.95, "ωB97M-V": 0.95}, {"member": "amorphous HfF₄", "note": "[surface] + SiH₄ → [Hf with 1 H] + SiH₃F. With 1 H, 1 H lies under the surface, and no way there was calculated. So that state's energy isn't that of binding on top. Its own record lists a doubt.", "r²SCAN+rVV10": 0.83, "HSE06-D3(BJ)": 0.69, "RPBE": 0.56, "ωB97M-V": 0.8}]}, {"quantity": "the energy of the whole removal from this site by that reagent, in eV", "methods_and_checks": ["A model of a step in thermal atomic layer etching. Materials and reagents are varied systematically, so this pair needn't be a known or workable etch. Each value is the energy of its equation's right side less the left, so a large positive one is a very unfavourable step. What isn't in square brackets is a gas. Each gas is the one written molecule, though some would condense or form dimers, as those of Al and Ga do strongly. Plane-wave PAW DFT, with no zero-point terms. Learned potentials proposed the structures, r²SCAN+rVV10 converged them, and any other method is a single point on those. RPBE has no dispersion term, so can put a state that dispersion binds, as it does a large adsorbed molecule, far too high. This sort missed our check against the temperatures at which chlorosilanes and TiCl₄ begin to etch fluoride powders, which tests only an order. Over 17 cases, the energy of an atom's whole removal from one flat face in r²SCAN+rVV10 put 28 of 38 like pairs (74%) in the measured order, where the mark was 75% and chance gives 50%. Those cases rest on seven slabs, and no other ligand or sort of surface was tested. With two or more ligands on the atom, one search alone can miss a far lower form. "], "members": [{"member": "HfF₄(-111)", "note": "[surface] + SiH₄ → [vacancy] + HfHF₃ + SiH₃F. This slab ends otherwise than ZrF₄'s of the same face, with two terminal F on the site for one, so their difference isn't the element's.", "r²SCAN+rVV10": 3.96, "HSE06-D3(BJ)": 3.75, "rev-vdW-DF2": 3.33, "RPBE": 2.17, "ωB97M-V": 3.85}, {"member": "HfF₄(100)", "note": "[surface] + SiH₄ → [vacancy] + HfHF₃ + SiH₃F.", "r²SCAN+rVV10": 4.65, "HSE06-D3(BJ)": 4.18, "rev-vdW-DF2": 3.67, "RPBE": 1.82, "ωB97M-V": 4.58}, {"member": "HfF₄(100) with one added HfF₄ unit", "note": "[surface] + SiH₄ → [vacancy] + HfHF₃ + SiH₃F. It starts from a rebuilt surface, 0.09 eV below the prepared one in r²SCAN+rVV10, in which the Hf atom has 6 F as neighbours. HSE06-D3(BJ), rev-vdW-DF2 and above all RPBE put the prepared surface below the rebuilt one, which shifts their values wherever only one side is rebuilt.", "r²SCAN+rVV10": 3.21, "HSE06-D3(BJ)": 2.56, "rev-vdW-DF2": 2.25, "ωB97M-V": 3.16}, {"member": "amorphous HfF₄", "note": "[surface] + SiH₄ → [vacancy] + HfHF₃ + SiH₃F. Its own record lists a doubt.", "r²SCAN+rVV10": 4.0, "HSE06-D3(BJ)": 3.68, "rev-vdW-DF2": 3.21, "RPBE": 1.72, "ωB97M-V": 3.95}]}]}